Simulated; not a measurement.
{"formula": "Pd2Ag5", "space_group": "C2/m", "property": "plasma frequency and Fermi velocity", "method": {"name": "r²SCAN", "program": "The DFT code and BoltzTraP2 26.3.1", "known_error": "In our tests on 28 metals, its plasma frequencies missed the measured ones by 13% in the median and were mostly too high, most of all in the magnets Fe and FeSn, at 1.7 and 2.6 times the measured."}, "notes": ["BoltzTraP2 interpolated the bands from 11012 irreducible k-points. The sums over the Fermi surface are at 300 K, without spin–orbit coupling. The plasma frequency is Drude's, unscreened. All electrons are taken to have one mean free path λ, which isn't calculated. Correlations that make electrons heavier are left out."], "values": {"plasma_frequency_eV": 6.57, "rms_fermi_velocity_1e5_m_per_s": 10.4, "resistivity_times_mean_free_path_1e-16_ohm_m2": 12.3, "lowest_plasma_frequency_eV": 5.93, "highest_plasma_frequency_eV": 7.13, "resistivity_times_mean_free_path_along_best_axis_1e-16_ohm_m2": 10.8, "resistivity_times_mean_free_path_along_worst_axis_1e-16_ohm_m2": 14.3}, "structure": {"cell": {"a": 9.022, "b": 4.053, "c": 6.378, "beta": 98.09}, "sites": [["Pd", "4i", 0.429, 0, 0.287], ["Ag", "2a", 0, 0, 0], ["Ag", "4i", 0.1417, 0, 0.43], ["Ag", "4i", 0.2859, 0, 0.8569]], "relaxed_in": "r²SCAN", "starting_structure": "a calculated one from the Alexandria database"}, "ground_state": {"method": "r²SCAN", "program": "dft", "energy_above_hull_meV_per_atom": 0, "magnetic_order": "none"}, "notes_on_the_results": {"notes": ["The plasma frequency is 7.13 eV at 2° from a, 6.59 along b and 5.93 at 2° from the normal to the ab plane, with a root mean square of 6.57. On their own k-mesh, these sums have 0.25 states per eV and atom at the Fermi level.", "The resistivity times λ is 10.8 × 10⁻¹⁶ Ω m² at 3° from a, 12.1 along b and 14.3 at 3° from the normal to the ab plane, with a harmonic mean of 12.3."]}, "run_times": {"this_property": ["r²SCAN single point with band energies, 20 runs (7 atoms, 400 k-points): from 9 s (bands at 205 k-points) to 21 s (bands at 1,262 k-points) on 16 vCPUs (AMD EPYC), summing to 5.3 min.", "BoltzTraP2, band interpolation and Boltzmann transport, 3 runs (7 atoms, 4 bands): from 11 s (205 irreducible k-points) to 16 s (1,411 irreducible k-points) on 4 vCPUs (AMD EPYC), summing to 38 s.", "BoltzTraP2, band interpolation and Boltzmann transport, 2 runs (7 atoms, 4 bands): 31 s (3,784 irreducible k-points) and 5.5 min (11,012 irreducible k-points) on 32 vCPUs (AMD EPYC).", "Together these used 4.7 vCPU-hours."]}}